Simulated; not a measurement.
{"material": "amorphous Ti₀.₉Hf₀.₁O₂ on monolayer MoS₂", "family": "amorphous insulators on monolayer channels", "design": {"channel": "MoS2", "host": "Ti", "guest": "Hf", "share": 0.1, "nitrogen": 0}, "what": "one periodic stack of amorphous Ti₀.₉Hf₀.₁O₂ and monolayer MoS₂, with two interfaces", "formula": "Hf4Mo12Ti34H8O80S24", "method": "A stack is periodic, with one perfect trigonal prismatic sheet of 12 formula units between the two faces of a film of the insulator. The film was melted and quenched alone by the learned potential PET-MAD, with every mass set to 25 u, and four hydrogens on each face, which extra anions balance (two H₂O in an oxide). Restraints kept it within 21 Å, the anions apart, and each hydrogen on an anion near its face. That potential, with D3's dispersion, laid the sheet on the film and set the stack's height. Then r²SCAN+rVV10 relaxed its atoms for up to about eight steps at Γ, and r²SCAN at one other k-point lined up the sheet and the film's middle by the potentials at their atoms. The insulator's edges are medians over 6 cells of the glass alone, which PET-MAD quenched and r²SCAN relaxed. They are from PBE0 with 1/ε∞ of exact exchange, in one snapshot of PET-MAD's zero-point and 300 K vibrations. The sheet is cut from the 2H crystal, as r²SCAN+rVV10 relaxes that. Its edges are the free sheet's in HSE06, each moved as spin–orbit coupling moves r²SCAN's. The code is our DFT code, but for the crystal, the spin–orbit shifts and the glass's ε∞, which are VASP's.", "check_against_measurements": {"summary": "This method failed its check, against 20 barriers for holes by photoemission on MoS₂ and WS₂ of one or more layers. A change of insulator was 1.31 eV off (root mean square), where 0.5 was allowed and predicting no change gives 1.28. The values were 1.0 eV off, and the worst, one each of TiO₂ and ZnO, 2.5 eV. Three changes of channel on silica were 0.95 eV off, against 0.57. Six conduction edges by internal photoemission were from 0.4 eV too low to 1.4 eV too high. These figures are from before hydrogen was tethered to the anions in the melt. The channel's gap, which the barrier for electrons subtracts, is unchecked, as are the density, the permittivity and the bonds.", "properties": {}}, "caveats": ["The barriers rest on the dipoles of the film's faces, which the potential and the assumed amount of hydrogen set, and the standard errors leave that out. The potential feels no long-range field, and nothing keeps a film unpolarised. So a stack's barriers are for the film's middle, between faces whose own can differ by 2 eV. An insulator that is grown on a sheet may meet it quite differently, and its screening of the sheet's gap isn't included.", "A stack has a gap if r²SCAN gives it over 0.3 eV at its one k-point. The others are averaged in, and the mean is unsound if they are the majority.", "By our own rule, a cell is partly crystallised if its cations' strongest Bragg peak is over half a perfect crystal's. Glassy ones have 0.15 to 0.4 of it, and some lie between.", "The hybrid's gaps of these glasses can miss those of real films by about 2 eV either way. Silica's is 9.9 eV against a measured 8.9 (Afanas'ev and Stesmans, 2000).", "The quick quench leaves defects in some films, such as molecules of water, or silicon with under four anions."], "against_photoemission": "This very pair wasn't compared. In the check's TiO₂ on monolayer MoS₂, the barrier for holes is within 0.1 eV of one group's measured value. In the check's TiO₂ on multilayer MoS₂, the barrier for holes is 2.49 eV above one group's measured value. Those two groups' measurements conflict by about 2.5 eV, once the calculated change with thickness is allowed for. This design may miss by another amount.", "this_stack": {"electron_barrier_ev": -0.008, "hole_barrier_ev": 2.59, "r2scan_gap_at_one_k_point_ev": 1.216}, "mean_of_all_stacks": {"electron_barrier_ev": 0.544, "hole_barrier_ev": 2.038, "percent_with_a_gap": 100.0}, "partly_crystallised": false, "strongest_bragg_peak_of_the_cations": 0.225, "closest_pair_across_without_hydrogen": {"atoms": "S–O", "angstrom": 2.84}, "hydrogens_on_no_anion": 0, "oxygens_with_two_or_more_hydrogens": 1, "quench_ps": 14.7, "structure_from_learned_potential": {"lattice_angstrom": [[11.0, 0.0, 0.0], [-5.5, 9.526, 0.0], [0.0, 0.0, 22.256]], "sites_fractional": [["Mo", 0.1552, 0.6645, 0.0771], ["S", 0.8211, 0.3307, 0.0059], ["S", 0.8188, 0.3292, 0.1451], ["Mo", 0.3214, 0.9989, 0.0774], ["S", 0.9891, 0.6643, 0.0071], ["S", 0.9867, 0.6659, 0.1451], ["Mo", 0.1546, 0.1657, 0.0766], ["S", 0.8215, 0.8326, 0.0065], ["S", 0.8217, 0.8324, 0.146], ["Mo", 0.3217, 0.4975, 0.0764], ["S", 0.9888, 0.165, 0.0061], ["S", 0.9873, 0.1643, 0.1461], ["Mo", 0.4889, 0.8321, 0.077], ["S", 0.1554, 0.4985, 0.0065], ["S", 0.1557, 0.4978, 0.1458], ["Mo", 0.4872, 0.3313, 0.0767], ["S", 0.156, 0.0002, 0.007], ["S", 0.1537, 0.9987, 0.1467], ["Mo", 0.6546, 0.6649, 0.0763], ["S", 0.3214, 0.3316, 0.0067], ["S", 0.3212, 0.3319, 0.1466], ["Mo", 0.822, 0.9992, 0.0761], ["S", 0.4876, 0.6651, 0.0069], ["S", 0.4885, 0.6649, 0.1466], ["Mo", 0.6538, 0.1639, 0.0758], ["S", 0.3211, 0.8318, 0.0084], ["S", 0.3215, 0.8317, 0.1474], ["Mo", 0.82, 0.4967, 0.0761], ["S", 0.487, 0.1649, 0.0071], ["S", 0.4889, 0.1659, 0.1466], ["Mo", 0.9884, 0.8329, 0.076], ["S", 0.6537, 0.4977, 0.0063], ["S", 0.6549, 0.4984, 0.1463], ["Mo", 0.9878, 0.3304, 0.0761], ["S", 0.655, 0.9981, 0.0064], ["S", 0.6561, 0.9997, 0.1464], ["O", 0.5165, 0.1966, 0.6506], ["O", 0.7279, 0.2409, 0.4978], ["O", 0.8055, 0.7698, 0.4515], ["O", 0.6448, 0.3639, 0.427], ["O", 0.7676, 0.0225, 0.4264], ["Ti", 0.7153, 0.3244, 0.6526], ["Ti", 0.6583, 0.2753, 0.3562], ["O", 0.1021, 0.6149, 0.6409], ["O", 0.7289, 0.1528, 0.651], ["O", 0.658, 0.951, 0.3166], ["O", 0.4247, 0.7346, 0.3487], ["O", 0.1369, 0.7252, 0.4745], ["O", 0.0718, 0.9436, 0.4299], ["Ti", 0.7639, 0.0236, 0.6168], ["O", 0.0436, 0.5184, 0.7977], ["O", 0.8421, 0.3921, 0.5884], ["O", 0.047, 0.3197, 0.8315], ["Ti", 0.9946, 0.317, 0.3505], ["Ti", 0.1437, 0.3813, 0.4924], ["Ti", 0.2815, 0.7115, 0.4969], ["O", 0.8412, 0.156, 0.7609], ["O", 0.7743, 0.4786, 0.3295], ["O", 0.2929, 0.5584, 0.4555], ["O", 0.9682, 0.4942, 0.2413], ["O", 0.6952, 0.9063, 0.6849], ["Ti", 0.2229, 0.9209, 0.5736], ["O", 0.0364, 0.8292, 0.5502], ["O", 0.758, 0.3181, 0.8445], ["Ti", 0.8318, 0.1613, 0.4888], ["O", 0.159, 0.5311, 0.5437], ["O", 0.4117, 0.8717, 0.4573], ["Ti", 0.6907, 0.8111, 0.5036], ["O", 0.8223, 0.5638, 0.4911], ["Hf", 0.7336, 0.5671, 0.4019], ["O", 0.6604, 0.4378, 0.6039], ["O", 0.455, 0.6174, 0.7754], ["Ti", 0.4514, 0.4635, 0.7433], ["O", 0.9552, 0.6885, 0.388], ["Ti", 0.7569, 0.7732, 0.683], ["O", 0.1162, 0.1201, 0.7165], ["O", 0.372, 0.363, 0.6707], ["Ti", 0.416, 0.0482, 0.6972], ["O", 0.1988, 0.2558, 0.4636], ["O", 0.0605, 0.5068, 0.352], ["O", 0.4573, 0.908, 0.6874], ["O", 0.0501, 0.7465, 0.7417], ["O", 0.2973, 0.0346, 0.762], ["O", 0.4476, 0.1354, 0.8659], ["O", 0.6088, 0.5939, 0.6771], ["Ti", 0.9141, 0.973, 0.4071], ["O", 0.0858, 0.366, 0.6608], ["O", 0.5661, 0.7679, 0.4405], ["Ti", 0.5802, 0.2562, 0.8165], ["O", 0.5479, 0.0812, 0.3886], ["Ti", 0.415, 0.5889, 0.3874], ["O", 0.5786, 0.6404, 0.5345], ["Ti", 0.3752, 0.0161, 0.4269], ["O", 0.3108, 0.5912, 0.8657], ["Hf", 0.4956, 0.489, 0.5962], ["O", 0.696, 0.9945, 0.5398], ["O", 0.8509, 0.4142, 0.716], ["O", 0.4986, 0.3489, 0.5239], ["Ti", 0.2257, 0.2205, 0.3763], ["Ti", 0.5014, 0.7404, 0.8467], ["Ti", 0.8955, 0.329, 0.7958], ["O", 0.2636, 0.3651, 0.7752], ["O", 0.9919, 0.3177, 0.4413], ["O", 0.9532, 0.8578, 0.6647], ["Ti", 0.8345, 0.8431, 0.8398], ["Ti", 0.5605, 0.9018, 0.3863], ["Ti", 0.7017, 0.393, 0.5206], ["O", 0.2115, 0.1624, 0.8643], ["O", 0.3536, 0.1823, 0.4247], ["O", 0.2864, 0.3611, 0.5633], ["Hf", 0.0764, 0.159, 0.8046], ["O", 0.2, 0.0899, 0.3177], ["Ti", 0.3165, 0.2146, 0.5098], ["Ti", 0.9682, 0.9542, 0.5748], ["O", 0.0439, 0.3039, 0.2715], ["O", 0.7735, 0.8377, 0.5918], ["O", 0.9181, 0.7343, 0.8788], ["Ti", 0.0459, 0.5933, 0.7221], ["O", 0.5653, 0.5669, 0.3761], ["O", 0.8964, 0.0216, 0.8519], ["O", 0.9103, 0.8886, 0.3398], ["O", 0.3066, 0.8069, 0.5749], ["O", 0.2585, 0.9104, 0.3722], ["O", 0.1889, 0.8627, 0.8841], ["O", 0.3343, 0.0431, 0.515], ["O", 0.8102, 0.2498, 0.3397], ["Ti", 0.0267, 0.4356, 0.6008], ["O", 0.9878, 0.2717, 0.5472], ["O", 0.5423, 0.387, 0.7841], ["Ti", 0.0951, 0.9298, 0.7227], ["O", 0.2426, 0.637, 0.7316], ["Ti", 0.0938, 0.9005, 0.3374], ["O", 0.1775, 0.0956, 0.5795], ["O", 0.9528, 0.0903, 0.6233], ["Ti", 0.9732, 0.5829, 0.3101], ["O", 0.0631, 0.7683, 0.2821], ["O", 0.5787, 0.1408, 0.7555], ["Hf", 0.1672, 0.2453, 0.6408], ["Ti", 0.322, 0.7179, 0.6543], ["Ti", 0.6608, 0.021, 0.7392], ["O", 0.5306, 0.2431, 0.299], ["O", 0.0294, 0.1561, 0.375], ["O", 0.2386, 0.9501, 0.6561], ["O", 0.2852, 0.4003, 0.3557], ["O", 0.4452, 0.8494, 0.8908], ["O", 0.5986, 0.9027, 0.7978], ["O", 0.7844, 0.7827, 0.7627], ["Ti", 0.2237, 0.5077, 0.8], ["Ti", 0.9923, 0.7634, 0.464], ["O", 0.9242, 0.0032, 0.5048], ["O", 0.6582, 0.7455, 0.876], ["Ti", 0.2574, 0.033, 0.8446], ["O", 0.0514, 0.9453, 0.8026], ["O", 0.4004, 0.6298, 0.6284], ["H", 0.1381, 0.3273, 0.2611], ["H", 0.7319, 0.0477, 0.3117], ["H", 0.4362, 0.1644, 0.2957], ["H", 0.9959, 0.422, 0.2434], ["H", 0.8723, 0.6632, 0.9093], ["H", 0.023, 0.7719, 0.881], ["H", 0.2555, 0.829, 0.8899], ["H", 0.505, 0.9498, 0.8884]]}, "structure_after_r2scan": {"lattice_angstrom": [[11.0, 0.0, 0.0], [-5.5, 9.526, 0.0], [0.0, 0.0, 22.256]], "sites_fractional": [["Mo", 0.1266, 0.6459, 0.0768], ["S", 0.7923, 0.3122, 0.0062], ["S", 0.7918, 0.3112, 0.1463], ["Mo", 0.2924, 0.979, 0.0773], ["S", 0.9591, 0.6453, 0.0071], ["S", 0.9592, 0.6474, 0.1459], ["Mo", 0.1265, 0.1467, 0.0764], ["S", 0.794, 0.8139, 0.0066], ["S", 0.7932, 0.8132, 0.1469], ["Mo", 0.2942, 0.4797, 0.0756], ["S", 0.96, 0.1465, 0.0059], ["S", 0.9594, 0.1461, 0.1464], ["Mo", 0.4601, 0.8129, 0.0768], ["S", 0.1266, 0.4797, 0.0057], ["S", 0.1291, 0.4796, 0.1453], ["Mo", 0.4595, 0.3127, 0.0768], ["S", 0.1269, 0.9805, 0.0066], ["S", 0.1258, 0.98, 0.1472], ["Mo", 0.627, 0.6464, 0.0764], ["S", 0.2936, 0.3126, 0.006], ["S", 0.2929, 0.3134, 0.1468], ["Mo", 0.7934, 0.9799, 0.0765], ["S", 0.4611, 0.6475, 0.006], ["S", 0.4602, 0.6458, 0.1465], ["Mo", 0.6259, 0.1455, 0.0766], ["S", 0.2929, 0.8126, 0.0077], ["S", 0.2929, 0.8121, 0.1475], ["Mo", 0.7921, 0.4786, 0.0767], ["S", 0.4586, 0.1452, 0.007], ["S", 0.4596, 0.146, 0.1472], ["Mo", 0.9599, 0.814, 0.0765], ["S", 0.626, 0.4789, 0.0062], ["S", 0.6263, 0.4796, 0.147], ["Mo", 0.9598, 0.3128, 0.0762], ["S", 0.6268, 0.9796, 0.0066], ["S", 0.6267, 0.9795, 0.147], ["O", 0.5212, 0.2065, 0.6482], ["O", 0.7436, 0.2462, 0.498], ["O", 0.8181, 0.7758, 0.4539], ["O", 0.6532, 0.3697, 0.4297], ["O", 0.7791, 0.03, 0.4256], ["Ti", 0.7205, 0.3275, 0.6525], ["Ti", 0.6671, 0.2802, 0.3588], ["O", 0.1154, 0.6296, 0.6388], ["O", 0.7298, 0.1559, 0.6496], ["O", 0.6729, 0.96, 0.3166], ["O", 0.4374, 0.7412, 0.3487], ["O", 0.1617, 0.7591, 0.4886], ["O", 0.0814, 0.9516, 0.4318], ["Ti", 0.763, 0.0236, 0.6164], ["O", 0.0494, 0.5257, 0.7968], ["O", 0.8506, 0.3954, 0.5882], ["O", 0.0548, 0.327, 0.8296], ["Ti", 0.0051, 0.3206, 0.352], ["Ti", 0.1602, 0.3885, 0.4944], ["Ti", 0.3012, 0.7183, 0.4979], ["O", 0.8482, 0.1651, 0.7584], ["O", 0.7856, 0.4844, 0.3329], ["O", 0.3085, 0.566, 0.4559], ["O", 0.9648, 0.4854, 0.2439], ["O", 0.6989, 0.9098, 0.6858], ["Ti", 0.2241, 0.8973, 0.5685], ["O", 0.0332, 0.8348, 0.5527], ["O", 0.7639, 0.3255, 0.842], ["Ti", 0.848, 0.1663, 0.4886], ["O", 0.1652, 0.5406, 0.5407], ["O", 0.4262, 0.8773, 0.4578], ["Ti", 0.6989, 0.8164, 0.5048], ["O", 0.8331, 0.5685, 0.493], ["Hf", 0.7474, 0.5731, 0.4042], ["O", 0.6735, 0.4467, 0.6035], ["O", 0.4644, 0.6268, 0.775], ["Ti", 0.4573, 0.4721, 0.7416], ["O", 0.9734, 0.6928, 0.3928], ["Ti", 0.7626, 0.7787, 0.683], ["O", 0.1251, 0.1297, 0.7138], ["O", 0.376, 0.3696, 0.669], ["Ti", 0.4196, 0.0532, 0.6923], ["O", 0.2071, 0.2572, 0.4636], ["O", 0.0742, 0.5111, 0.3533], ["O", 0.4656, 0.9148, 0.6867], ["O", 0.0552, 0.753, 0.7385], ["O", 0.3041, 0.0395, 0.7574], ["O", 0.4553, 0.1383, 0.8614], ["O", 0.6164, 0.5975, 0.6768], ["Ti", 0.9238, 0.979, 0.4072], ["O", 0.0951, 0.3811, 0.6612], ["O", 0.5796, 0.7749, 0.4396], ["Ti", 0.587, 0.2639, 0.8136], ["O", 0.5566, 0.0855, 0.3892], ["Ti", 0.4297, 0.5954, 0.3871], ["O", 0.5845, 0.645, 0.5349], ["Ti", 0.3836, 0.0187, 0.4289], ["O", 0.3153, 0.5976, 0.8647], ["Hf", 0.5047, 0.4921, 0.5964], ["O", 0.6999, 0.9953, 0.5384], ["O", 0.8592, 0.4216, 0.7141], ["O", 0.5031, 0.3469, 0.527], ["Ti", 0.238, 0.2234, 0.3774], ["Ti", 0.5064, 0.7483, 0.8462], ["Ti", 0.9023, 0.3364, 0.7946], ["O", 0.2691, 0.3729, 0.7728], ["O", 0.0057, 0.3205, 0.4425], ["O", 0.9596, 0.8704, 0.6642], ["Ti", 0.8403, 0.8493, 0.8398], ["Ti", 0.5729, 0.9088, 0.3856], ["Ti", 0.7122, 0.3965, 0.5212], ["O", 0.2222, 0.1714, 0.8609], ["O", 0.3632, 0.183, 0.4272], ["O", 0.2946, 0.3736, 0.5611], ["Hf", 0.0856, 0.1671, 0.8026], ["O", 0.207, 0.0884, 0.3196], ["Ti", 0.3207, 0.2157, 0.5118], ["Ti", 0.9773, 0.9663, 0.5765], ["O", 0.0477, 0.3027, 0.2737], ["O", 0.7789, 0.8444, 0.5922], ["O", 0.9287, 0.7481, 0.88], ["Ti", 0.0533, 0.6002, 0.7207], ["O", 0.5818, 0.5766, 0.3776], ["O", 0.904, 0.0286, 0.8485], ["O", 0.9178, 0.8863, 0.3419], ["O", 0.336, 0.81, 0.5748], ["O", 0.2663, 0.9096, 0.3753], ["O", 0.1978, 0.871, 0.8813], ["O", 0.3343, 0.0401, 0.518], ["O", 0.8188, 0.2546, 0.3439], ["Ti", 0.0364, 0.4475, 0.6], ["O", 0.0065, 0.2824, 0.549], ["O", 0.5461, 0.3926, 0.7813], ["Ti", 0.1048, 0.9397, 0.7203], ["O", 0.2488, 0.643, 0.7315], ["Ti", 0.1014, 0.899, 0.3395], ["O", 0.1773, 0.1101, 0.5785], ["O", 0.9519, 0.0983, 0.625], ["Ti", 0.9823, 0.582, 0.3109], ["O", 0.0708, 0.7671, 0.2842], ["O", 0.5852, 0.1512, 0.7512], ["Hf", 0.1709, 0.2562, 0.639], ["Ti", 0.3343, 0.7233, 0.6559], ["Ti", 0.6661, 0.0295, 0.7389], ["O", 0.5382, 0.2521, 0.3026], ["O", 0.0407, 0.1589, 0.3743], ["O", 0.2439, 0.9485, 0.6498], ["O", 0.3009, 0.4043, 0.3585], ["O", 0.445, 0.8547, 0.8893], ["O", 0.6039, 0.9124, 0.7979], ["O", 0.7923, 0.788, 0.7623], ["Ti", 0.2277, 0.5134, 0.7996], ["Ti", 0.0016, 0.7736, 0.4668], ["O", 0.9303, 0.0137, 0.5054], ["O", 0.6641, 0.7555, 0.8748], ["Ti", 0.2652, 0.0398, 0.8414], ["O", 0.0625, 0.955, 0.7997], ["O", 0.4102, 0.6316, 0.6311], ["H", 0.0773, 0.2443, 0.2536], ["H", 0.7443, 0.0575, 0.3111], ["H", 0.4481, 0.1706, 0.294], ["H", 0.993, 0.4135, 0.243], ["H", 0.8928, 0.6903, 0.9158], ["H", 0.0342, 0.7864, 0.8795], ["H", 0.2666, 0.8403, 0.8894], ["H", 0.5091, 0.9547, 0.8906]]}, "definitions": "The barrier for holes is the channel's valence edge less the insulator's, and that for electrons is the insulator's conduction edge less the channel's. By our own rule, the glass's valence edge passes over one filled level for every 20 anions, which in oxides usually puts it 0.2 to 0.7 eV under the highest, and with nitrogen can put it further. Its conduction edge passes over up to as many empty levels that are spread over fewer than ten atoms.", "run_times": ["r²SCAN and HSE06 on the channel in our DFT code, 2 runs (3 to 12 atoms): 8 to 30 s each on 16 vCPUs (AMD EPYC, Intel Xeon).", "melt, quench and vibrations of the glass with PET-MAD, 6 runs (102 atoms): 2,514 to 2,715 s each on 4 vCPUs (AMD EPYC).", "r²SCAN relaxation of the glass in our DFT code, 6 runs (102 atoms): 183 to 696 s each on 16 vCPUs (AMD EPYC, Intel Xeon).", "levels of the glass in our DFT code, once with HSE06 and twice with dielectric-dependent PBE0, 6 runs (102 atoms): 294 to 531 s each on 16 vCPUs (AMD EPYC, Intel Xeon).", "melt and quench of the film with PET-MAD, 16 runs (126 atoms): 794 to 2,657 s each on 4 vCPUs (AMD EPYC, Intel Xeon).", "relaxation of the sheet on the film with PET-MAD and D3, 16 runs (162 atoms): 258 to 628 s each on 4 vCPUs (AMD EPYC, Intel Xeon).", "r²SCAN+rVV10 relaxation of the stack in our DFT code, 16 runs (162 atoms): 73 to 143 s each on 16 vCPUs (AMD EPYC, Intel Xeon)."]}